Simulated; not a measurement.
{"formula": "V2Co3Ga3", "space_group": "Immm", "property": "Bader charges", "method": {"name": "r²SCAN, with Bader's analysis of the density", "program": "our DFT code", "known_error": "In our tests on over 100 crystals, our DFT code's and VASP's mean charges of an element differed by 0.01 e in the median, and by about 0.3 e at most, in perchlorates, where our DFT code's match a calculation with all the electrons."}, "notes": ["Sites are numbered by element in the order of the structure's list, and are given only where an element's atoms differ by 0.05 e or more.", "A Bader charge is not an oxidation state: in a salt it's usually smaller, and in an alloy it also counts how the atoms share the space.", "Our own script averages the atoms' charges, and gives any maximum of the density on a bond between two like atoms of a non-metal or metalloid to those atoms.", "Electrons between the atoms, as in an electride, count as an atom's unless the density has a maximum there.", "The remaining notes are on the crystal's structure and ground state.", "r²SCAN puts the magnetic metals Cr, Fe and Co too low in energy beside many of their compounds, so one that has been made can seem unstable, most of all where that element is among its competing phases.", "r²SCAN can give a metal moments that are too large, or that the real one lacks, and can choose the wrong order."], "structure": {"cell": {"a": 2.974, "b": 3.976, "c": 16.39}, "sites": [["V", "4i", 0, 0, 0.2556], ["Co", "2a", 0, 0, 0], ["Co", "4j", 0.5, 0, 0.3782], ["Ga", "2c", 0.5, 0.5, 0], ["Ga", "4j", 0.5, 0, 0.1241]], "relaxed_in": "r²SCAN", "starting_structure": "a calculated one from the Alexandria database"}, "values": {"mean_charges_e": {"V": 0.59, "Co": -0.47, "Ga": 0.08}, "charges_of_unlike_sites_e": {"Co1": -0.32, "Co2": -0.55, "Ga1": 0.25, "Ga2": -0.01}, "mean_basin_volumes_Å3": {"V": 10.8, "Co": 12.6, "Ga": 12.4}}, "ground_state": {"method": "r²SCAN", "program": "our DFT code", "energy_above_hull_meV_per_atom": 103, "magnetic_order": "antiferromagnetic"}, "run_times": {"this_property": ["Our DFT code, r²SCAN single point with Bader charges (16 atoms, 600 k-points, spin-polarised): 76 s on 16 vCPUs (AMD EPYC)."]}}